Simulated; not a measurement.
{"formula": "Sr2La2CuMnO8", "space_group": "C2/m", "property": "magnetic ordering temperature, exchange couplings and magnons", "method": {"name": "r²SCAN linear response, with a classical Monte Carlo", "program": "The DFT code and UppASD 6.0.2"}, "notes": ["The spins are turned slightly, with all the electrons free to relax, and the energy is mapped on E = −Σ J e·e over pairs of unit vectors, so a positive J favours parallel spins.", "The response leaves out the U with which the crystal was relaxed.", "The Curie–Weiss temperature is much rougher than an ordering temperature, and can have the wrong sign where couplings compete.", "A coupling's neighbours are the number of such pairs that an atom of its first site has, on average.", "The remaining notes are on the crystal's structure and ground state.", "In our tests on ten oxides and oxychlorides of divalent Cu, the gap in r²SCAN with a U missed measured ones by 0.4 eV on average, and was from 1.0 too narrow to 0.4 too wide.", "r²SCAN+U can choose the wrong magnetic order, or give one to a crystal that really has none.", "Where Cu is beyond divalent, the gap and the moments can be false: r²SCAN with a U gave both to LaCuO₃, whose films are paramagnetic metals (Wang et al., arXiv:2504.07369, 2025)."], "caution": "Some of these results are doubtful; see the notes after them.", "structure": {"cell": {"a": 13.447, "b": 3.785, "c": 15.249, "beta": 106.96}, "sites": [["Sr", "4i", 0.3531, 0, 0.2167], ["Sr", "4i", 0.3572, 0, 0.9635], ["La", "4i", 0.3606, 0, 0.4641], ["La", "4i", 0.3648, 0, 0.7113], ["Cu", "4i", 0.0062, 0, 0.6277], ["Mn", "4i", 0.0045, 0, 0.8767], ["O", "2a", 0, 0, 0], ["O", "2c", 0, 0, 0.5], ["O", "4i", 0.0033, 0, 0.7552], ["O", "4i", 0.1516, 0, 0.1683], ["O", "4i", 0.1562, 0, 0.9156], ["O", "4i", 0.1805, 0, 0.4199], ["O", "4i", 0.187, 0, 0.6655], ["O", "4i", 0.501, 0, 0.8755], ["O", "4i", 0.4989, 0, 0.3746]], "relaxed_in": "r²SCAN+U (U = 3 eV on Cu and 1.7 eV on Mn)", "starting_structure": "a calculated one from the Alexandria database"}, "values": {"neel_temperature_K": 139, "mean_field_temperature_K": 380, "curie_weiss_temperature_K": -151, "model_keeps_the_order": true, "magnon_bandwidth_meV": 386, "fastest_magnon_speed_km_per_s": 30, "mean_spins_with_what_they_induce_μB": {"Cu": 0.66, "Mn": 3.0}, "chief_couplings": [{"pair": "Cu–Cu", "distance_Å": 3.78, "neighbours": 2, "spins": "opposed", "J_meV": -25.5}, {"pair": "Cu–Cu", "distance_Å": 3.85, "neighbours": 1, "spins": "opposed", "J_meV": -13.6}, {"pair": "Cu–Cu", "distance_Å": 5.4, "neighbours": 2, "spins": "parallel", "J_meV": 10.3}, {"pair": "Cu–Cu", "distance_Å": 8.49, "neighbours": 2, "spins": "opposed", "J_meV": -2.7}, {"pair": "Mn–Mn", "distance_Å": 3.79, "neighbours": 3, "spins": "opposed", "J_meV": -14.5}, {"pair": "Mn–Mn", "distance_Å": 6.98, "neighbours": 4, "spins": "half opposed", "J_meV": 0.07}, {"pair": "Cu–Mn", "distance_Å": 3.8, "neighbours": 1, "spins": "parallel", "J_meV": 16.4}, {"pair": "Cu–Mn", "distance_Å": 5.37, "neighbours": 2, "spins": "opposed", "J_meV": -1.8}]}, "ground_state": {"method": "r²SCAN+U", "program": "dft", "energy_above_hull_meV_per_atom": 7, "magnetic_order": "antiferromagnetic"}, "notes_on_the_results": {"notes": ["In this calculation it is an insulator.", "All of one atom's couplings add up to: Cu +111, Mn +61.9 meV. In such a sum each counts as positive where it favours this order. The model fades them out between 7 and 14 Å, and each sum is of the faded ones, though the chief couplings are given whole. In the model, parallel spins lie 60 meV per spin above this order, with the structure held.", "In the model this order is stable against every small turn, so no spiral, canting or other order lies lower.", "In one direction its order has next to no stiffness, since its layers or chains are hardly coupled or since couplings cancel, and a lone layer or chain of such spins never quite orders. So the Monte Carlo's figure is only an estimate: the temperature at which the order spreads across the finite sample that was simulated, or across one of its layers. Whether and where the real crystal orders would depend on its anisotropy and on quantum fluctuations, which are left out.", "The magnons are from linear spin-wave theory without anisotropy. The long waves' speed in the slowest direction couldn't be settled.", "The response is on a k-mesh of 40 points, with a smearing of 0.05 eV.", "With the same couplings, quantum spins that all had one S would have mean-field and Curie–Weiss temperatures (S + 1)/S times as large as these classical ones. But the model's moments differ in size, and if the real spins do too, no such factor holds.", "For Cr, Mn, Fe and Ni, r²SCAN's couplings are usually too strong (judging by Alaei et al., arXiv:2504.15764). Classical spins order too low, which partly hides that in the temperature.", "On Cu, r²SCAN's magnons are probably too high, as Sr₂CuO₂Cl₂'s are by nearly half."]}, "run_times": {"this_property": ["r²SCAN single point (56 atoms, 24 k-points, spin-polarised, light settings): 83 s on 16 vCPUs (AMD EPYC).", "r²SCAN single point with exchange couplings (56 atoms, 40 k-points, spin-polarised): 14 min on 16 vCPUs (Intel Xeon).", "UppASD, classical Heisenberg Monte Carlo temperature scan with the model's ground state and spin waves (8 spins and 496 couplings per cell, supercells of some thousands of spins): 2.3 min on 2 vCPUs (AMD EPYC).", "Together these used 4.2 vCPU-hours."]}}